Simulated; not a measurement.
{"step": "NH3* → NH2* + H*", "covered_by": "cod*, 2 in the cell, or 1.3 a nm²", "abbreviations": {"cod": "1,5-cyclooctadiene, C8H12"}, "face": "Ru(0001)", "about": "Part of a network of reactions for the thermal atomic layer deposition of Ru on itself. The slab was cut from the crystal at rev-vdW-DF2's lattice (a = 2.711, c = 4.276 Å), and is 6.4 Å thick, with its lowest 50% of atoms held. In rev-vdW-DF2's tests of this slab with Cl, CO and an adatom, a finer k-mesh than the energies' moved an energy of adsorption by up to 0.01 eV (0.5%), a wider cell (where the site was the same) by 0.01 eV (0.6%), and more held layers by 0.07 eV (3.3%), where the percentages are of those energies' mean size.", "method": "Plane-wave PAW DFT in our DFT code. rev-vdW-DF2 made the structures and vibrations, from starts that learned potentials proposed, and r²SCAN+rVV10, optB88-vdW and RPBE are single points on those structures. optB88-vdW is close kin to rev-vdW-DF2, so their agreement shows little. RPBE has no dispersion, so it binds large fragments too weakly, to the slab and to each other. A star marks what is adsorbed. Energies are electronic, with no zero-point energy unless they say so. PET-MAD ran with D3 dispersion. The slab is Ru100, with its lowest 50 atoms held, in a cell of 1.59 nm² by 25 Å, with a dipole correction. Its k-mesh is 2×2 shifted for structures and 3×3 shifted for energies, which are extrapolated from a Gaussian smearing of 0.2 eV. Each energy had a search for lower electronic states. rev-vdW-DF2's also tested for a magnet, and the other methods have spin only where it found one. In a bond or a structure the slab's atoms are marked (s) and the layer's (l), and z is from the slab's highest atom under the layer alone. Atoms count as bonded within 1.22 times the sum of their covalent radii plus 0.1 Å, and hollows of different stacking aren't told apart. Wavenumbers are with the slab held still, so by the reduced mass the stretch of a bond to one of its atoms is too low, by up to about half where that atom is much the lighter. The layer is held still too, so the stretch of a heavy atom's bond to one of its light atoms can be several times too low. The layer's copies are spectators, and whatever the equation names is added to them. Every structure has that same count, which stay whole on the slab but are arranged anew, and its energy is taken against the layer alone, as its own search arranged it, which needn't be the lowest way. What is added can squeeze the spectators into the rest of a small cell, which can cost more than on a wide face at this coverage. Only a metal atom that is added, bare or in a complex, may bond to spectators, and not if one of its ligands is their like. Any other bond to one counts as another species, and so as another step. Whether such a layer would form, or last at a process's temperature, isn't tested here. Each reactant and product is at its lowest found, in a cell of its own with the whole layer.", "the_layer_alone_in_rev-vdW-DF2": {"copies_by_their_bonds": {"C to 2 Ru (×4); H to 1 Ru (×4)": 1, "C to 1 Ru (×4); H to 1 Ru (×2)": 1}}, "search": "The learned potential PET-MAD began 18 scans and 40 guesses with the bonds half made, tried tops in 64 further arrangements of the spectators, and refined the lowest. DFT tried 3 of its lowest paths, and a lower one may exist. Moves between sites, of the spectators too, are taken to be faster than the step.", "known_errors": ["Against 15 barriers of small molecules on Ru, Rh, Ir and NiAl, derived from measurements (three are those of functionals that match molecular beams, one of them RPBE), the mean absolute error was 0.41 eV (46% of the mean size) in rev-vdW-DF2, 0.50 (55%) in r²SCAN+rVV10, 0.35 (39%) in optB88-vdW and 0.16 (18%) in RPBE. On average rev-vdW-DF2 put the 7 from the gas 0.56 eV (77%) too low, the 5 splittings on the surface 0.29 eV (31%) too low and the 3 recombinations 0.28 eV (22%) too high. In rev-vdW-DF2, 29 differences between them of over 0.2 eV (0.87 on average) were 58% off, and 86% had the right sign. So rev-vdW-DF2 missed our pass mark (0.2 eV and 25%, with differences under 50% off and 85% right in sign). RPBE met it. Trends between faces are barely tested. No measured case had a halogen, a precursor or a large ligand, or was on Mo or a silicide.", "That check is of clean faces. Among spectators only two values were checked, water's binding among O on Ru and CO's barrier to burning among O on Rh (with 0.44 of a layer, against the measured 0.5), and the mean absolute error was 0.18 eV (20% of the mean size) in rev-vdW-DF2, 0.33 (37%) in r²SCAN+rVV10, 0.18 (21%) in optB88-vdW and 0.27 (30%) in RPBE. These are too few for a pass.", "A lower arrangement may exist. A fragment that is no step's reactant has seldom had such a start.", "Of 161 random states and tops on covered faces, a search twice as long from another seed found one lower by over 0.1 eV for 29 (18%), by 1.12 eV at most, and only a higher one for 25. It found one for 1 of the 2 that had none.", "In 14 random cases with no spin in the narrower cells, VASP's r²SCAN+rVV10 gave the saddles' heights over their two ends within 0.008 eV of this program's on average (1.0% of their mean size), and 0.04 eV at worst."], "outcome": "The top is a saddle that was converged on DFT's forces, with a negative curvature along its mode. DFT relaxations from its two sides gave the structures before and after it. Those could stop at 0.05 eV/Å, so either may be a shelf and no true minimum.", "top_above_the_reactants_eV": {"covered": {"rev-vdW-DF2": 1.2, "r²SCAN+rVV10": 1.29, "optB88-vdW": 1.31, "RPBE": 1.31, "range": "0.11 eV, 9% of their mean size (0.11 eV without RPBE)"}, "clean": {"rev-vdW-DF2": 1.21, "r²SCAN+rVV10": 1.24, "optB88-vdW": 1.27, "RPBE": 1.36}}, "top_above_the_free_molecule_eV": {"covered": {"rev-vdW-DF2": 0.24, "r²SCAN+rVV10": 0.22, "optB88-vdW": 0.36, "RPBE": 0.9, "range": "0.68 eV, 158% of their mean size (0.14 eV without RPBE)", "signs": "agree"}, "clean": {"rev-vdW-DF2": 0.03, "r²SCAN+rVV10": -0.06, "optB88-vdW": 0.1, "RPBE": 0.72}}, "top_above_the_products_eV": {"covered": {"rev-vdW-DF2": 1.45, "r²SCAN+rVV10": 1.59, "optB88-vdW": 1.51, "RPBE": 1.39, "range": "0.20 eV, 13% of their mean size (0.14 eV without RPBE)"}, "clean": {"rev-vdW-DF2": 1.39, "r²SCAN+rVV10": 1.48, "optB88-vdW": 1.39, "RPBE": 1.38}}, "reaction_energy_eV": {"covered": {"rev-vdW-DF2": -0.25, "r²SCAN+rVV10": -0.3, "optB88-vdW": -0.2, "RPBE": -0.08, "range": "0.22 eV, 106% of their mean size (0.10 eV without RPBE)", "signs": "agree"}, "clean": {"rev-vdW-DF2": -0.18, "r²SCAN+rVV10": -0.24, "optB88-vdW": -0.12, "RPBE": -0.01}}, "rise_of_the_top_from_the_clean_face_eV": {"rev-vdW-DF2": 0.21, "r²SCAN+rVV10": 0.28, "optB88-vdW": 0.25, "RPBE": 0.18, "range": "0.10 eV, 43% of their mean size (0.07 eV without RPBE)", "signs": "agree"}, "rates": {"about": "By transition-state theory, at kT/h over the highest in free energy of the top and the two sides, with no tunnelling, diffusion or count of equivalent paths. Where two fragments meet, a constant is per site, and is to be multiplied by both coverages. The adsorbate's atoms vibrate harmonically on a rigid slab, with imaginary modes and those under 50 cm⁻¹ raised to that, which understates the entropy of what is loosely bound. They leave out the layer's own vibrations and the entropy of its arrangements.", "°C": [200, 300, 400], "forward": {"rev-vdW-DF2_zero_point_change_to_the_top_eV": -0.25, "rev-vdW-DF2_prefactor_over_the_top_at_300_°C_per_s": "3.4e+12", "log10_rate_constant_per_s": {"rev-vdW-DF2": [2.3, 4.2, 5.5], "r²SCAN+rVV10": [1.4, 3.4, 4.8], "optB88-vdW": [1.2, 3.2, 4.7], "RPBE": [1.2, 3.2, 4.7], "range": [1.1, 1.0, 0.8], "range_without_RPBE": [1.1, 1.0, 0.8]}}, "backward": {"rev-vdW-DF2_zero_point_change_to_the_top_eV": -0.1, "rev-vdW-DF2_prefactor_over_the_top_at_300_°C_per_s": "3.6e+13", "log10_rate_constant_per_s": {"rev-vdW-DF2": [-0.9, 1.7, 3.5], "r²SCAN+rVV10": [-2.4, 0.5, 2.5], "optB88-vdW": [-1.6, 1.2, 3.1], "RPBE": [-0.3, 2.2, 4.0], "range": [2.1, 1.7, 1.5], "range_without_RPBE": [1.5, 1.2, 1.0]}}, "from_the_gas": {"about": "Of an ideal gas that is trapped at every collision, and then either leaves or takes this step, on 15 sites a nm². It assumes a free way to where the path begins, which may be a ready hole in the layer, so the real chance may be orders of magnitude lower.", "collisions_per_site_and_s_at_10_Pa": [20000.0, 18000.0, 16000.0], "log10_chance_per_collision_if_the_way_in_is_free": {"rev-vdW-DF2": [-3.8, -3.5, -3.3], "r²SCAN+rVV10": [-3.6, -3.4, -3.2], "optB88-vdW": [-5.0, -4.6, -4.2], "RPBE": [-10.9, -9.4, -8.3], "range": [7.3, 6.0, 5.1], "range_without_RPBE": [1.4, 1.2, 1.0]}}}, "in_rev-vdW-DF2": {"apart": {"NH3*": "N to 1 Ru", "H*": "H to 3 Ru", "NH2*": "N to 2 Ru"}, "along_the_path": {"before": {"eV_against_the_top_on_the_structures_mesh": -1.03, "parting_N1–H2_Å": 1.03, "bonded": "N to 1 Ru"}, "top": {"eV_against_the_top_on_the_structures_mesh": 0.0, "parting_N1–H2_Å": 1.54, "bonded": "N to 1 Ru; H to 2 Ru"}, "after": {"eV_against_the_top_on_the_structures_mesh": -1.33, "parting_N1–H2_Å": 2.51, "bonded": "N to 2 Ru; H to 3 Ru"}}, "at_the_top": {"bonds_to_the_slab_Å": {"N1–Ru(s)": [2.08], "H2–Ru(s)": [1.93, 1.95]}, "own_bonds_Å": {"N1–H3": 1.02, "N1–H4": 1.02}, "bader_charge_e": -0.3, "bader_charges_e": {"N1": -1.02, "H2": 0.02, "H3": 0.34, "H4": 0.35}, "work_function_eV": {"the_layer_alone": 3.68, "with_it": 3.52}, "wavenumbers_cm-1": "1155i 131 142 393 413 489 611 769 870 1453 3340 3458", "to_the_nearest_spectators_Å": ["H3–H(l) 2.31", "N1–H(l) 2.99"], "structure_Å": "N1 0.00 0.00 1.55; H2 -1.22 0.62 0.84; H3 -0.42 -0.68 2.19; H4 0.43 0.77 2.07; Ru(s) 0.45 -0.36 -0.45; Ru(s) -2.27 -0.34 -0.48; Ru(s) -0.90 2.00 -0.47; H(l) -0.64 -2.82 1.34; H(l) 2.96 -0.40 1.35"}}, "notes": ["Some of the clean face's values are from a cell of another width."], "doubts": ["The barrier to getting through the layer from the gas has no estimate here, and may be what limits this step."], "run_times": ["a search for a fragment's layers with the learned potential PET-MAD (260 atoms): 7,534 s on 16 vCPUs (AMD EPYC).", "anneals by molecular dynamics, and relaxations with a learned potential, and not DFT (140 atoms): 61 s on one shared H100.", "relaxations with a learned potential, and not DFT (140 atoms): 1 s on one shared H100.", "rev-vdW-DF2 relaxation of a slab in our DFT code, 4 runs (140 atoms): 224 to 499 s each on 16 vCPUs (AMD EPYC).", "rev-vdW-DF2 single point on a slab in our DFT code, with a search for lower electronic states, 3 runs (140 to 144 atoms): 154 to 4,839 s each on 16 vCPUs (AMD EPYC, Intel Xeon).", "a search for a fragment's poses with the learned potential PET-MAD (104 atoms): 155 s on 16 vCPUs (Intel Xeon).", "a search for a step's saddles with the learned potential PET-MAD, 2 runs (104 to 144 atoms): 928 to 2,660 s each on 16 vCPUs (AMD EPYC, Intel Xeon).", "a search for a fragment's poses among spectators with the learned potential PET-MAD (144 atoms): 375 s on 16 vCPUs (AMD EPYC).", "rev-vdW-DF2 search for a saddle and its ends in our DFT code, with the learned potential PET-MAD choosing the steps (144 atoms): 2,289 s on 16 vCPUs (AMD EPYC).", "r²SCAN+rVV10 single point on a slab in our DFT code, with a search for lower electronic states, 2 runs (140 to 144 atoms): 409 to 619 s each on 16 vCPUs (AMD EPYC).", "optB88-vdW single point on a slab in our DFT code, with a search for lower electronic states, 2 runs (140 to 144 atoms): 165 to 233 s each on 16 vCPUs (AMD EPYC, Intel Xeon).", "RPBE single point on a slab in our DFT code, with a search for lower electronic states, 2 runs (140 to 144 atoms): 106 to 109 s each on 16 vCPUs (AMD EPYC).", "rev-vdW-DF2 force constants of an adsorbate by finite differences in our DFT code (144 atoms): 1,050 s on 16 vCPUs (Intel Xeon)."]}